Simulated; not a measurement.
{"formula": "BiSbTe3", "space_group": "P2/m", "property": "doping limits", "method": {"name": "r²SCAN+rVV10 supercells of the charged native defects, at one k-point, corrected for their size, and set against HSE06's band edges, with the energies of some that come near setting a limit from a larger supercell of 100 atoms", "program": "VASP 6.6.1, with our DFT code for the band edges and the permittivity, and pydefect 0.10.1 for the correction", "known_error": "Where two crystals' limits differed by 0.75 eV or more, the one with the lower value had reached the higher measured carrier density in 26 of 26 p-type pairs, mostly against three oxides, and 36 of 47 n-type ones, and in wide gaps the limits can be too hopeful by 0.7 eV or more."}, "notes": ["A limit is the Fermi level at which the first of these native defects costs nothing, and says nothing of whether a dopant dissolves or is shallow.", "The remaining notes are on the crystal's structure and ground state.", "The ground state's two gaps alone don't show whether spin–orbit coupling has inverted the bands.", "Without spin–orbit coupling, the gap in r²SCAN+rVV10 of a compound of Pb, Bi or Po can be far wider than the real one, as it is in PbTe and Bi₂Te₃.", "With spin–orbit coupling a gap in r²SCAN+rVV10 is usually too narrow, unless the bands are inverted, so it needn't be nearer the real one than the gap without."], "structure": {"cell": {"a": 7.521, "b": 4.338, "c": 10.715, "beta": 103.49}, "sites": [["Bi", "2m", 0.3964, 0, 0.1946], ["Sb", "2n", 0.1015, 0.5, 0.8087], ["Te", "1a", 0, 0, 0], ["Te", "1e", 0.5, 0.5, 0], ["Te", "2m", 0.207, 0, 0.6467], ["Te", "2n", 0.2762, 0.5, 0.3593]], "relaxed_in": "r²SCAN+rVV10", "starting_structure": "an ordered model of a disordered alloy, made by putting other elements into a structure from the Materials Project or the Crystallography Open Database and relaxing it with the learned potential PET-OMat"}, "values": {"host_band_gap_eV": 0.63, "p_type_limit_above_valence_band_eV": -0.31, "n_type_limit_below_conduction_band_eV": 0.11, "growth_for_these_limits": "the best for each doping"}, "ground_state": {"method": "r²SCAN+rVV10", "program": "our DFT code", "energy_above_hull_meV_per_atom": 0, "magnetic_order": "none"}, "notes_on_the_results": {"notes": ["The limits are from vacancies of Bi, Sb and Te; interstitial Bi, Sb and Te; the antisites Te on Bi, Te on Sb, Bi on Sb, Sb on Bi, Bi on Te and Sb on Te. Of the sites of Te, only three were calculated. Net charges are in brackets, with any spin. With its electrons paired, each is taken at its usual charges. Unpaired electrons are tried where one of those states has a level for them. A listed state needn't be the defect's stable one anywhere in the gap, and at a high charge may include carriers that the host traps beside it. The supercell has 50 atoms, and its images lie 11.5 Å apart. There, at one mean-value k-point, away from Γ, VASP relaxed 65 defect structures with PBEsol, and then, with r²SCAN+rVV10, each defect's best at each charge that it held. A relaxation stops, often at its first step in the second functional, once it is predicted to gain under 4 meV more in the first or 8 meV in the second, and that gain is counted. One that runs out of steps may have up to 50 meV left. The size correction (after Kumagai and Oba) uses a static permittivity of 23 to 154 by axis, from our DFT code's perturbation theory with r²SCAN. That functional gives this crystal a direct gap of only 0.49 eV, so the permittivity is a rough one, from a coarse k-mesh that avoids the points of high symmetry.", "Aligned by the mean electrostatic potential, HSE06's valence-band top lies 0.14 eV below r²SCAN+rVV10's, and its conduction-band bottom 0.04 eV above r²SCAN+rVV10's, whose gap is 0.46 eV with the supercell's settings. These values leave out spin–orbit coupling, which narrows the ground state's gap by 0.37 eV. The chemical potentials are bounded by the crystal's competing phases, calculated in our DFT code with r²SCAN+rVV10 at 0 K. Any lower form of its own formula is ignored.", "With r²SCAN+rVV10, VASP also relaxed the defects that come within 0.2 eV of setting a limit in a larger supercell, of 100 atoms whose images lie 15.1 Å apart, and corrected them likewise. That changed their energies by +0.10 eV for interstitial Sb (3+), +0.02 eV for Te on Sb (+), +0.09 eV for interstitial Bi (3+), +0.02 eV for Te on Bi (+), −0.01 eV for interstitial Sb (5+), +0.11 eV for interstitial Bi (5+), +0.20 eV for the Te vacancy (2+), +0.15 eV for the Bi vacancy (3−), +0.18 eV for the Sb vacancy (3−) and −0.01 eV for Sb on Te (−). The results include those changes, while the structures and the other defects' energies are the first cell's. The first cell alone gave a p-type limit of −0.28 eV and an n-type limit of 0.16 eV. In our tests, doubling the cell once more moved such defects' pinning levels by 0.03 eV on average, either way, and by 0.16 at most.", "p-type limit: −0.31 eV, counted from the valence-band top into the gap, and so inside the band. Only with the Fermi level there would interstitial Sb (3+) and Te on Sb (+) cost nothing. This is in the growth that favours p-type doping most, with chemical potentials, counted from the elements at 0 K, of −0.65 eV for Bi, −0.31 eV for Sb and −0.02 eV for Te, in equilibrium with solid Bi₂Te₃ from the Materials Project and solid BiSb₃Te₆ from the Materials Project.", "In that growth, with the Fermi level at the valence-band top, the formation energies, in the order in which the donors would pin it, are 0.94 eV for interstitial Sb (3+), 0.31 eV for Te on Sb (+), 1.05 eV for interstitial Bi (3+), 0.36 eV for Te on Bi (+), 2.33 eV for interstitial Sb (5+), 2.64 eV for interstitial Bi (5+), 2.11 eV for interstitial Sb (4+, spin 1/2), 1.21 eV for the Te vacancy (2+) and 1.53 eV for interstitial Sb (2+, spin 1/2). Where a defect costs more at a greater charge, by these energies it never takes that charge with the Fermi level in the gap. Interstitial Sb (3+) has 6 Te at 3.00 to 3.06 Å and 2 Bi at 3.56 Å.", "n-type limit: 0.11 eV, counted from the conduction-band bottom into the gap. With the Fermi level there, the Bi vacancy (3−) costs nothing. By HSE06's edges that is too near the edge to tell whether n-type doping is hindered. This is in the growth that favours n-type doping most, with chemical potentials, counted from the elements at 0 K, of −0.34 eV for Bi, 0.00 eV for Sb and −0.22 eV for Te, in equilibrium with elemental Sb, solid Bi₂Te₃ from the Materials Project and solid BiSb₃Te₆ from the Materials Project.", "In that growth, with the Fermi level at the conduction-band bottom, the formation energies, in the order in which the acceptors would pin it, are −0.33 eV for the Bi vacancy (3−), −0.29 eV for the Sb vacancy (3−), −0.05 eV for Sb on Te (−), 0.25 eV for Bi on Te (−), 1.30 eV for the Te vacancy (2−), 2.05 eV for interstitial Te (2−) and 2.34 eV for interstitial Te (−, spin 1/2). Around the Bi vacancy (3−), its 6 nearest Te (at first 3.06 to 3.23 Å away) move about 0.05 Å inwards.", "Interstitial Bi (4+), Bi on Sb (2+), Bi on Sb (+), Sb on Bi (2+) and Sb on Bi (+) are left out, since each doesn't hold that charge here, and takes electrons from the valence band or from distant atoms. The Te vacancy (−) is left out, since it doesn't hold that charge here, and gives electrons to the conduction band or to distant atoms. Whether a defect holds a charge was tested only in PBEsol or r²SCAN, so a state that is left out might be held with the Fermi level between r²SCAN's band edge and HSE06's. The p-type limit lies beyond r²SCAN's own band edge, so such a state could pin the Fermi level sooner. A hole or an electron in a wide orbital that is made of a band's own states is taken to move with that band's edge from r²SCAN to HSE06. The formation energies above include that change, which is 0.27 eV for interstitial Bi (5+), 0.27 eV for interstitial Sb (5+), 0.14 eV for interstitial Sb (4+, spin 1/2), 0.04 eV for interstitial Sb (2+, spin 1/2) and 0.08 eV for the Te vacancy (2−)."]}, "run_times": {"this_property": ["Our DFT code, r²SCAN single point, 2 runs (10 atoms): 9 s (30 k-points) and 19 s (120 k-points) on 4 vCPUs (AMD EPYC).", "Our DFT code, r²SCAN single point with band energies (10 atoms, 72 k-points, bands at 124 k-points): 15 s on 16 vCPUs (AMD EPYC).", "Our DFT code, r²SCAN single point with band energies, 3 runs (10 atoms): from 14 s (70 k-points, bands at 4 k-points) to 20 s (72 k-points, bands at 33 k-points) on 4 vCPUs (AMD EPYC), summing to 49 s.", "Our DFT code, HSE06 single point with band energies (10 atoms, 50 k-points, bands at 7 k-points): 4.8 min on 16 vCPUs (AMD EPYC).", "Our DFT code, r²SCAN DFPT permittivity and Born charges with their ground state (10 atoms, 30 k-points): 2.0 min on 16 vCPUs (AMD EPYC).", "Our DFT code, r²SCAN DFPT Γ-point phonons with their ground state (10 atoms, 30 k-points): 6.3 min on 16 vCPUs (AMD EPYC).", "pydefect, finite-size charge corrections, 91 runs: 2 to 4 s each on 4 vCPUs, summing to 4.5 min.", "Its runs, timed or not, include those on the perfect crystal, and any on an element, but not those behind its hull of competing phases."]}}